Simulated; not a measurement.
{"formula": "Ba5Ta4O15", "space_group": "P-3m1", "property": "point defect", "of": {"defect": "interstitial H"}, "method": {"name": "DD-RSH-CAM supercell at one k-point, with the atoms held where r²SCAN left them after a search in PBEsol, and corrected for its size", "program": "VASP 6.6.1, with our DFT code for the band gap and the permittivities, and pydefect 0.10.1 for the correction", "known_error": "This sort of defect wasn't checked systematically, but donors' levels deeper than 0.1 eV were 0.4 eV from measured ones on average, and anion vacancies' 0.2 eV."}, "notes": ["Charges from +1 to −1 were calculated, in a supercell of 72 atoms whose images lie 10.0 Å apart. There, at one mean-value k-point, away from Γ, VASP relaxed eleven defect structures with PBEsol, and then, with r²SCAN, the best at each charge that the defect held. A relaxation stops, often at its first step in the second functional, once it is predicted to gain under 4 meV more in the first or 8 meV in the second, and that gain is counted. One that runs out of steps may have up to 50 meV left. The size correction (after Kumagai and Oba) uses a static permittivity of 19 to 49 by axis.", "Only its likeliest places were calculated, so a lower one may have been missed. Only the nearest neighbours are listed, so longer bonds may be left out.", "The remaining notes are on the crystal's structure and ground state.", "In a wide-gap oxide of Ti, V, Nb, Ta, Mo or W, the gap in r²SCAN is typically 0 to 15% below the measured edge of absorption, by our tests.", "With spin–orbit coupling a gap in r²SCAN is usually too narrow, so it needn't be nearer the real one than the gap without."], "caution": "Some of these results are doubtful; see the notes after them.", "structure": {"cell": {"a": 5.8, "c": 11.85}, "sites": [["Ba", "1a", 0, 0, 0], ["Ba", "2d", "1/3", "2/3", 0.2114], ["Ba", "2d", "1/3", "2/3", 0.5681], ["Ta", "2c", 0, 0, 0.3137], ["Ta", "2d", "1/3", "2/3", 0.8962], ["O", "3e", 0.5, 0, 0], ["O", "6i", 0.1633, 0.8367, 0.3859], ["O", "6i", 0.1689, 0.8311, 0.8093]], "relaxed_in": "r²SCAN", "starting_structure": "a measured one from the Crystallography Open Database"}, "values": {"host_band_gap_eV": 5.64, "stable_charges": [1, -1], "further_charges_may_be_stable": true, "transition_levels": [{"charges": "+1/-1", "above_valence_band_eV": 5.05, "below_conduction_band_eV": 0.59}]}, "ground_state": {"method": "r²SCAN", "program": "our DFT code", "energy_above_hull_meV_per_atom": 0, "magnetic_order": "none"}, "notes_on_the_results": {"notes": ["VASP then ran DD-RSH-CAM on four of the defect's structures and on the perfect cell, with the atoms held. Those are the states that were stable in r²SCAN or might become so, and the hybrid hasn't tested any other charge. The valence-band top is the perfect cell's highest level, moved by r²SCAN's step from its k-point to the true top, and the gap of 5.6 eV is DD-RSH-CAM's by our DFT code. These values leave out spin–orbit coupling, which narrows the ground state's gap by 0.11 eV. DD-RSH-CAM's share of exact exchange falls from 100% at short range to 23% at long range, which is the inverse of the crystal's electronic permittivity, and is half way between at 0.3 Å. Where a band edge is made of d levels whose shell isn't full, DD-RSH-CAM's gap can be far too wide: by 1 to 3 eV in the monoxides from MnO to NiO (Liu et al., 2020, J. Phys.: Condens. Matter 32, 015502). In our tests it is 0.7 eV too wide in TiO₂, whose shell is empty, and in LiCoO₂, whose cobalt has no moment, it is 6.5 eV where HSE06 gives 4.2.", "As the Fermi level rises through the gap, the defect's charge goes from +1 to −1. (+1/−1) lies 5.05 eV above the valence-band top and 0.59 eV below the conduction-band bottom. It takes more than one electron at once, but there the charge 0 lies 0.09 eV higher, so near that a negative U isn't shown.", "Counting from the valence-band top, the study from r²SCAN's energies, in HSE06's gap of 4.5 eV, has (+1/0) at 4.17 eV; (0/−1) unsettled at 4.22 eV. That puts (+1/0) 0.36 eV below HSE06's conduction-band bottom. That study's energy at a charge of 0 isn't plain r²SCAN's, whose self-interaction tends to spread a carrier. The trapped electron's energy is taken from its orbital, as calculated in the same structure without that carrier. Not all of that study's levels are settled.", "At a charge of +1, it has 1 O at 0.99 Å. At a charge of −1, it has 1 Ta at 1.67 Å and 1 Ba at 2.25 Å.", "At a charge of 0, DD-RSH-CAM leaves a force of 0.8 eV/Å, net of any in the perfect cell, on an atom of a localised state that misses being stable by 0.09 eV, so that state might gain up to some tenths of an eV by relaxing. With self-interaction taken out, the study in r²SCAN traps an electron 0.36 eV from the conduction-band bottom, at a charge of 0. Methods can differ by half an eV or more on such a carrier, even on one structure."]}, "run_times": {"this_property": ["Our DFT code, r²SCAN DFPT permittivity and Born charges with their ground state (24 atoms, 36 k-points, further k-points of its own for the field's response): 17 s on 16 vCPUs (AMD EPYC).", "Our DFT code, RPA@r²SCAN dielectric matrix at one q-point with its ground state (24 atoms, 4 k-points, 1,440 empty bands, 150 eV screening cutoff): 47 s on 16 vCPUs (AMD EPYC).", "Our DFT code, DD-RSH-CAM single point (24 atoms, 36 k-points): 75 s on 16 vCPUs (AMD EPYC).", "Our DFT code, DD-RSH-CAM's screened stand-in single point with band energies (24 atoms, 36 k-points, bands at 1 k-point): 88 s on 16 vCPUs (AMD EPYC).", "Our DFT code, HSE06 single point with band energies (24 atoms, 36 k-points, bands at 1 k-point): 71 s on 16 vCPUs (AMD EPYC).", "Our DFT code, r²SCAN single point with band energies (24 atoms, 75 k-points, bands at 4 k-points): 15 s on 4 vCPUs (AMD EPYC).", "Our DFT code, r²SCAN DFPT Γ-point phonons, permittivity and Born charges with their ground state (24 atoms, 36 k-points, further k-points of its own for the field's response): 56 s on 16 vCPUs (AMD EPYC).", "pydefect, finite-size charge corrections, 17 runs: 2 to 4 s each on 4 vCPUs, summing to 40 s.", "Its runs, timed or not, include those on the perfect crystal, and the semilocal search for the defect's structures."]}}